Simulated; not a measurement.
{"formula": "EuGeS3", "space_group": "P-1", "property": "surface energy and band edges", "of": {"face": "(0 1 0)", "termination": "S, with Ge at 0.19 Å and S at 0.90 Å beneath it as cut"}, "method": {"name": "r²SCAN+rVV10 on a slab", "program": "dft"}, "notes": ["The cut isn't flat, but goes round some atoms.", "The cut breaks 6.3 Eu–S (3.06 to 3.17 Å) and 2.1 Ge–S (2.18 Å) bonds per nm², for the two new faces together.", "The slab is bare and stoichiometric. A learned potential (PET-OMat) chose its cut and starting positions, from which r²SCAN+rVV10 relaxed it, with its middle held.", "The remaining notes are on the crystal's structure and ground state.", "r²SCAN can make the volume of a compound of divalent Eu 5% too small.", "r²SCAN puts europium's filled 4f states too high, so the real gap may be much wider than r²SCAN's.", "r²SCAN+rVV10 can choose the wrong magnetic order, or give one to a crystal that really has none."], "caution": "Some of these results are doubtful; see the notes after them.", "values": {"surface_energy_J_per_m2": null, "ionisation_energy_eV": null, "electron_affinity_eV": null}, "structure": {"cell": {"a": 8.329, "b": 8.383, "c": 11.667, "alpha": 69.24, "beta": 80.62, "gamma": 75.88}, "sites": [["Eu", "2i", 0.0727, 0.454, 0.3115], ["Eu", "2i", 0.2537, 0.2396, 0.0007], ["Eu", "2i", 0.3944, 0.7654, 0.3648], ["Ge", "2i", 0.0574, 0.0186, 0.6839], ["Ge", "2i", 0.2707, 0.7801, 0.9699], ["Ge", "2i", 0.411, 0.6602, 0.6954], ["S", "2i", 0.0467, 0.7162, 0.4275], ["S", "2i", 0.108, 0.5941, 0.039], ["S", "2i", 0.141, 0.0438, 0.8523], ["S", "2i", 0.1441, 0.1259, 0.2683], ["S", "2i", 0.2749, 0.451, 0.7356], ["S", "2i", 0.2925, 0.9268, 0.5782], ["S", "2i", 0.3752, 0.3905, 0.4315], ["S", "2i", 0.3814, 0.8452, 0.1003], ["S", "2i", 0.4996, 0.6835, 0.86]], "relaxed_in": "r²SCAN+rVV10", "starting_structure": "a calculated one from the Materials Project", "slab": {"atoms": 60, "thickness_A": 15.4, "surface_cell": {"a": 8.33, "b": 11.67, "gamma": 99.4}}}, "ground_state": {"method": "r²SCAN+rVV10", "program": "dft", "energy_above_hull_meV_per_atom": 6, "magnetic_order": "ferromagnetic", "kind_of_order_is_decided_in_this_method": false}, "notes_on_the_results": {"notes": ["More than 3.5 Å below the face, neighbouring atoms move 1.0 Å against each other as the slab relaxes, so it may no longer be a piece of this crystal. So its figures are unreliable, and none is given as a value.", "The remaining notes are on the crystal's structure and ground state.", "The magnetic order is undecided, since the lowest states are too close to rank with confidence.", "The gap depends on the order: in r²SCAN+rVV10 and on the same k-points, another state, with opposed spins and no net moment, has a gap that is 0.05 eV wider."], "on_the_method": {"known_error": "None applies, since it gives no value."}}, "run_times": {"this_property": ["The learned potential PET-OMat, first guess at the structure, which DFT may not use (30 atoms): 6 s on 4 vCPUs (AMD EPYC).", "The learned potential PET-OMat, screening and relaxations of candidate slabs, 3 runs (at most 96 atoms): from 79 s (1 face) to 8.2 min (15 faces) on 16 vCPUs, summing to 11 min.", "r²SCAN+rVV10 relaxation in a fixed cell, 6 runs (spin-polarised, cell with vacuum): from 87 s (30 atoms, 9 k-points, 5 steps) to 11 min (60 atoms, 20 k-points, 4 steps) on 16 vCPUs (Intel Xeon), summing to 34 min.", "r²SCAN+rVV10 single point, 9 runs (spin-polarised): from 40 s (30 atoms, 4 k-points, cell with vacuum) to 7.7 min (60 atoms, 35 k-points, cell with vacuum) on 16 vCPUs (Intel Xeon), summing to 29 min.", "r²SCAN+rVV10 single point with band energies, 4 runs (spin-polarised): from 23 s (30 atoms, 12 k-points, bands at 1 k-point) to 14 min (90 atoms, 12 k-points, bands at 17 k-points, cell with vacuum) on 16 vCPUs (Intel Xeon), summing to 21 min.", "HSE06 single point with band energies (30 atoms, 12 k-points, bands at 3 k-points, spin-polarised): 2.5 min on 32 vCPUs (Intel Xeon).", "HSE06 single point (30 atoms, 4 k-points, spin-polarised, cell with vacuum): 3.5 min on 16 vCPUs (Intel Xeon).", "Together these used 28 vCPU-hours.", "These runs were for 3 cuts of its faces together."]}}